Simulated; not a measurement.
{"series": "Wet etching of Si(OSiH₃)₂(CH₃)–OSiH₃, with 3 further water molecules", "what_changes": "the etchant", "about": "These values are gathered from the members' own records, and the series may have further members that aren't given here. A pair of members is compared in the methods that have both. The methods disagree on it if two put it in opposite orders, each by more than any stated margin, and it's otherwise too close to tell if one is within that margin. Signs are counted likewise. A percentage is null where the mean size is within the margin. Agreement between methods doesn't show that they're right.", "quantities": [{"quantity": "the free-energy barrier at 25 °C, in kJ/mol, as the largest rise from the separate reactants, their complex or an intermediate", "methods_and_checks": ["Each cluster is a free molecule, whose name gives the bond that breaks after a dash, or as atoms 1 and 2 of its SMILES, and one step's rate isn't a film's etch rate. The functionals' values are def2-TZVPD single points by PySCF 2.15.1, in SMD water unless another continuum is named, on B3LYP-D4's structures, which a learned potential proposed, and with B3LYP-D4's vibrations. Any CCSD(T) is Psi4 1.11's DLPNO, with MP2's correction to the basis limit and ωB97M-V's solvation. The separate reactants are the cluster alone, and the etchant with its waters, each at 1 mol/L but for water, which is pure. Every method's barrier is along the path whose top is the lowest found by ωB97M-V, though it may start from a minimum beside that path, and every method's highest free energy is on that same path, which needn't be the lowest by the other methods. These calculations missed their check against measurements. ωB97M-V's barriers are 13 kJ/mol (17%) off on average for molecules in water, and order 49 of 53 clearly different pairs rightly, but its differences are about as far off as the measured ones are large. Against films' etch rates it's 27 kJ/mol (30%) off for Si, Ge and their compounds, and 44 (54%) too low for metals' oxides. It orders only 24 of 35 clear pairs of films rightly, and wrongly makes nitride faster than silica in dilute HF, and Ge slower than Si in H₂O₂.", {"for": ["OH⁻", "H₃O⁺ (hydrolysis)", "water, helped by HF", "water, helped by F⁻", "water, helped by H₃PO₄", "water, helped by H₂PO₄⁻", "water, helped by H₂SO₄", "water, helped by NH₃", "water, helped by NH₄⁺", "water, helped by ethylenediamine", "OH⁻ with N(CH₃)₄⁺", "water, helped by acetic acid"], "about": "Water's own path also runs in such a bath, so a barrier above water's doesn't mean that this etchant slows the step."}, {"for": ["H₃O⁺ (hydrolysis)"], "about": "H₃O⁺ has to stay beside the bond, and one of its own few waters attacks, so its barrier is probably higher than in a bath. "}, {"for": ["two HF", "HF with H₃O⁺", "F⁻ with NH₄⁺", "HF₂⁻ with NH₄⁺", "HF with HCl", "HF with acetic acid", "HF with H₃PO₄", "H₃PO₄ with H₃O⁺", "H₂SO₄", "water, helped by H₂SO₄", "HCl", "OH⁻ with N(CH₃)₄⁺"], "about": "The etchant's parts start together, and the cost of bringing them together from a dilute bath is left out."}], "members": [{"member": "water", "note": "Associative.", "ωB97M-V": 113.4, "PBE0-D3(BJ)": 110.1, "r²SCAN-D4": 98.5, "LC-ωPBE-D3(BJ)": 112.1, "CCSD(T)": 128.6, "ωB97M-V in C-PCM": 123.5}, {"member": "OH⁻", "note": "Associative.", "ωB97M-V": 55.7, "PBE0-D3(BJ)": 65.1, "r²SCAN-D4": 55.1, "LC-ωPBE-D3(BJ)": 65.9, "CCSD(T)": 64.3, "ωB97M-V in C-PCM": 54.4}, {"member": "H₃O⁺ (hydrolysis)", "note": "Associative.", "PBE0-D3(BJ)": 96.9, "r²SCAN-D4": 95.1, "LC-ωPBE-D3(BJ)": 94.9, "CCSD(T)": 105.0, "ωB97M-V in C-PCM": 99.9}, {"member": "HF", "note": "Associative.", "ωB97M-V": 71.4, "PBE0-D3(BJ)": 74.7, "r²SCAN-D4": 64.0, "LC-ωPBE-D3(BJ)": 73.7, "CCSD(T)": 87.1, "ωB97M-V in C-PCM": 84.5}, {"member": "F⁻", "note": "Associative.", "ωB97M-V": 79.4, "PBE0-D3(BJ)": 86.2, "r²SCAN-D4": 74.7, "LC-ωPBE-D3(BJ)": 90.9, "CCSD(T)": 87.4, "ωB97M-V in C-PCM": 79.6}, {"member": "HF₂⁻", "note": "Associative.", "ωB97M-V": 71.3, "PBE0-D3(BJ)": 78.6, "r²SCAN-D4": 67.7, "LC-ωPBE-D3(BJ)": 81.6, "CCSD(T)": 83.3, "ωB97M-V in C-PCM": 70.1}, {"member": "two HF", "note": "Direct. Its zero leaves out the coming together of HF and HF from a dilute bath, whose free energy is +4 kJ/mol by ωB97M-V at 1 mol/L, from three waters round each.", "ωB97M-V": 75.3, "PBE0-D3(BJ)": 79.5, "r²SCAN-D4": 65.4, "LC-ωPBE-D3(BJ)": 77.8, "ωB97M-V in C-PCM": 89.7}, {"member": "H₂F₃⁻", "note": "Associative.", "ωB97M-V": 65.4, "PBE0-D3(BJ)": 76.1, "r²SCAN-D4": 59.1, "LC-ωPBE-D3(BJ)": 78.1, "ωB97M-V in C-PCM": 74.9}, {"member": "HF with H₃O⁺", "note": "Associative. Its zero leaves out the coming together of HF and H₃O⁺ from a dilute bath, whose free energy is +21 kJ/mol by ωB97M-V at 1 mol/L, from three waters round each.", "ωB97M-V": 85.3, "PBE0-D3(BJ)": 90.3, "r²SCAN-D4": 83.5, "LC-ωPBE-D3(BJ)": 89.2, "CCSD(T)": 95.8, "ωB97M-V in C-PCM": 100.0}, {"member": "F⁻ with NH₄⁺", "note": "Associative. Its zero leaves out the coming together of F⁻ and NH₄⁺ from a dilute bath, whose free energy is −6 kJ/mol by ωB97M-V at 1 mol/L, from three waters round each.", "ωB97M-V": 87.9, "PBE0-D3(BJ)": 89.3, "r²SCAN-D4": 83.3, "LC-ωPBE-D3(BJ)": 95.0, "ωB97M-V in C-PCM": 87.2}, {"member": "HF₂⁻ with NH₄⁺", "note": "Associative. Its zero leaves out the coming together of HF₂⁻ and NH₄⁺ from a dilute bath, whose free energy is +11 kJ/mol by ωB97M-V at 1 mol/L, from three waters round each.", "ωB97M-V": 62.9, "PBE0-D3(BJ)": 71.5, "r²SCAN-D4": 63.9, "LC-ωPBE-D3(BJ)": 68.3, "ωB97M-V in C-PCM": 66.8}, {"member": "HF with HCl", "note": "Associative. Its zero leaves out the coming together of Cl⁻, H₃O⁺ and HF from a dilute bath, whose free energy is +45 kJ/mol by ωB97M-V at 1 mol/L, from three waters round each.", "ωB97M-V": 75.4, "PBE0-D3(BJ)": 85.5, "r²SCAN-D4": 76.2, "LC-ωPBE-D3(BJ)": 81.5, "ωB97M-V in C-PCM": 84.2}, {"member": "HF with acetic acid", "note": "Associative. Its zero leaves out the coming together of C₂H₄O₂ and HF from a dilute bath, whose free energy is +5 kJ/mol by ωB97M-V at 1 mol/L, from three waters round each.", "ωB97M-V": 71.5, "PBE0-D3(BJ)": 76.7, "r²SCAN-D4": 66.4, "LC-ωPBE-D3(BJ)": 73.9, "ωB97M-V in C-PCM": 82.1}, {"member": "HF with H₃PO₄", "note": "Associative. Its zero leaves out the coming together of HF and H₃PO₄ from a dilute bath, whose free energy is +3 kJ/mol by ωB97M-V at 1 mol/L, from three waters round each.", "ωB97M-V": 74.4, "PBE0-D3(BJ)": 81.2, "r²SCAN-D4": 73.3, "LC-ωPBE-D3(BJ)": 75.8, "ωB97M-V in C-PCM": 83.4}, {"member": "water, helped by HF", "note": "Direct.", "ωB97M-V": 105.0, "PBE0-D3(BJ)": 103.3, "r²SCAN-D4": 93.8, "LC-ωPBE-D3(BJ)": 100.6, "ωB97M-V in C-PCM": 114.5}, {"member": "water, helped by F⁻", "note": "Associative.", "ωB97M-V": 110.7, "PBE0-D3(BJ)": 106.2, "r²SCAN-D4": 96.0, "LC-ωPBE-D3(BJ)": 112.6, "ωB97M-V in C-PCM": 101.8}, {"member": "H₃PO₄", "note": "Associative.", "ωB97M-V": 88.0, "PBE0-D3(BJ)": 87.5, "r²SCAN-D4": 83.4, "LC-ωPBE-D3(BJ)": 83.6, "ωB97M-V in C-PCM": 93.5}, {"member": "H₂PO₄⁻", "note": "Associative.", "ωB97M-V": 76.2, "PBE0-D3(BJ)": 74.7, "r²SCAN-D4": 69.0, "LC-ωPBE-D3(BJ)": 74.3, "ωB97M-V in C-PCM": 66.9}, {"member": "H₃PO₄ with H₃O⁺", "note": "Direct. Its zero leaves out the coming together of H₃PO₄ and H₃O⁺ from a dilute bath, whose free energy is +10 kJ/mol by ωB97M-V at 1 mol/L, from three waters round each.", "ωB97M-V": 84.7, "PBE0-D3(BJ)": 83.9, "r²SCAN-D4": 84.7, "LC-ωPBE-D3(BJ)": 81.8, "ωB97M-V in C-PCM": 100.8}, {"member": "water, helped by H₃PO₄", "note": "Associative.", "ωB97M-V": 105.6, "PBE0-D3(BJ)": 106.6, "r²SCAN-D4": 104.0, "LC-ωPBE-D3(BJ)": 101.6, "ωB97M-V in C-PCM": 117.5}, {"member": "water, helped by H₂PO₄⁻", "note": "Associative.", "ωB97M-V": 84.6, "PBE0-D3(BJ)": 84.5, "r²SCAN-D4": 84.1, "LC-ωPBE-D3(BJ)": 81.1, "ωB97M-V in C-PCM": 82.0}, {"member": "H₂SO₄", "note": "Associative. Its zero leaves out the coming together of HSO₄⁻ and H₃O⁺ from a dilute bath, whose free energy is +21 kJ/mol by ωB97M-V at 1 mol/L, from three waters round each.", "ωB97M-V": 82.3, "PBE0-D3(BJ)": 88.4, "r²SCAN-D4": 87.8, "LC-ωPBE-D3(BJ)": 82.5, "ωB97M-V in C-PCM": 80.1}, {"member": "water, helped by H₂SO₄", "note": "Associative. Its zero leaves out the coming together of HSO₄⁻ and H₃O⁺ from a dilute bath, whose free energy is +13 kJ/mol by ωB97M-V at 1 mol/L, from three waters round each.", "ωB97M-V": 83.4, "PBE0-D3(BJ)": 90.8, "r²SCAN-D4": 88.8, "LC-ωPBE-D3(BJ)": 82.8, "ωB97M-V in C-PCM": 83.4}, {"member": "HCl", "note": "Direct. Its zero leaves out the coming together of Cl⁻ and H₃O⁺ from a dilute bath, whose free energy is +22 kJ/mol by ωB97M-V at 1 mol/L, from three waters round each.", "ωB97M-V": 88.5, "PBE0-D3(BJ)": 98.3, "r²SCAN-D4": 101.2, "LC-ωPBE-D3(BJ)": 90.2, "ωB97M-V in C-PCM": 89.0}, {"member": "NH₃", "note": "Associative.", "ωB97M-V": 135.2, "PBE0-D3(BJ)": 131.8, "r²SCAN-D4": 129.1, "LC-ωPBE-D3(BJ)": 134.0, "ωB97M-V in C-PCM": 143.1}, {"member": "water, helped by NH₃", "note": "Associative.", "ωB97M-V": 75.0, "PBE0-D3(BJ)": 75.1, "r²SCAN-D4": 66.9, "LC-ωPBE-D3(BJ)": 76.7, "ωB97M-V in C-PCM": 80.5}, {"member": "water, helped by NH₄⁺", "note": "Associative.", "ωB97M-V": 128.4, "PBE0-D3(BJ)": 118.4, "r²SCAN-D4": 106.7, "LC-ωPBE-D3(BJ)": 125.3, "ωB97M-V in C-PCM": 138.1}, {"member": "water, helped by ethylenediamine", "note": "Associative.", "ωB97M-V": 62.8, "PBE0-D3(BJ)": 63.1, "r²SCAN-D4": 55.1, "LC-ωPBE-D3(BJ)": 62.6, "ωB97M-V in C-PCM": 60.5}, {"member": "OH⁻ with N(CH₃)₄⁺", "note": "Associative. Its zero leaves out the coming together of C₄H₁₂N⁺ and OH⁻ from a dilute bath, whose free energy is +6 kJ/mol by ωB97M-V at 1 mol/L, from three waters round each.", "ωB97M-V": 53.6, "PBE0-D3(BJ)": 59.9, "r²SCAN-D4": 55.2, "LC-ωPBE-D3(BJ)": 58.6}, {"member": "NH₂O⁻", "note": "Associative.", "ωB97M-V": 50.9, "PBE0-D3(BJ)": 63.6, "r²SCAN-D4": 54.2, "LC-ωPBE-D3(BJ)": 60.1, "ωB97M-V in C-PCM": 57.6}, {"member": "NH₂OH, by its O", "note": "Associative.", "ωB97M-V": 97.9, "PBE0-D3(BJ)": 94.0, "r²SCAN-D4": 87.9, "LC-ωPBE-D3(BJ)": 97.5, "ωB97M-V in C-PCM": 101.6}, {"member": "HO₂⁻, keeping its O–O bond", "note": "Associative.", "ωB97M-V": 71.0, "PBE0-D3(BJ)": 73.8, "r²SCAN-D4": 66.1, "LC-ωPBE-D3(BJ)": 78.9, "ωB97M-V in C-PCM": 64.4}, {"member": "H₂O₂, keeping its O–O bond", "note": "Associative.", "ωB97M-V": 110.8, "PBE0-D3(BJ)": 107.7, "r²SCAN-D4": 96.6, "LC-ωPBE-D3(BJ)": 112.7, "ωB97M-V in C-PCM": 116.2}, {"member": "acetic acid", "note": "Direct.", "ωB97M-V": 95.0, "PBE0-D3(BJ)": 94.6, "r²SCAN-D4": 85.8, "LC-ωPBE-D3(BJ)": 93.8, "ωB97M-V in C-PCM": 107.6}, {"member": "water, helped by acetic acid", "note": "Associative.", "ωB97M-V": 103.3, "r²SCAN-D4": 88.5, "LC-ωPBE-D3(BJ)": 99.5, "ωB97M-V in C-PCM": 100.0}]}, {"quantity": "the path's highest free energy above the separate reactants at 25 °C, in kJ/mol", "methods_and_checks": ["Each cluster is a free molecule, whose name gives the bond that breaks after a dash, or as atoms 1 and 2 of its SMILES, and one step's rate isn't a film's etch rate. The functionals' values are def2-TZVPD single points by PySCF 2.15.1, in SMD water unless another continuum is named, on B3LYP-D4's structures, which a learned potential proposed, and with B3LYP-D4's vibrations. Any CCSD(T) is Psi4 1.11's DLPNO, with MP2's correction to the basis limit and ωB97M-V's solvation. The separate reactants are the cluster alone, and the etchant with its waters, each at 1 mol/L but for water, which is pure. Every method's barrier is along the path whose top is the lowest found by ωB97M-V, though it may start from a minimum beside that path, and every method's highest free energy is on that same path, which needn't be the lowest by the other methods. These calculations missed their check against measurements. ωB97M-V's barriers are 13 kJ/mol (17%) off on average for molecules in water, and order 49 of 53 clearly different pairs rightly, but its differences are about as far off as the measured ones are large. Against films' etch rates it's 27 kJ/mol (30%) off for Si, Ge and their compounds, and 44 (54%) too low for metals' oxides. It orders only 24 of 35 clear pairs of films rightly, and wrongly makes nitride faster than silica in dilute HF, and Ge slower than Si in H₂O₂.", {"for": ["OH⁻", "H₃O⁺ (hydrolysis)", "water, helped by HF", "water, helped by F⁻", "water, helped by H₃PO₄", "water, helped by H₂PO₄⁻", "water, helped by H₂SO₄", "water, helped by NH₃", "water, helped by NH₄⁺", "water, helped by ethylenediamine", "OH⁻ with N(CH₃)₄⁺", "water, helped by acetic acid"], "about": "Water's own path also runs in such a bath, so a barrier above water's doesn't mean that this etchant slows the step."}, {"for": ["H₃O⁺ (hydrolysis)"], "about": "H₃O⁺ has to stay beside the bond, and one of its own few waters attacks, so its barrier is probably higher than in a bath. "}, {"for": ["two HF", "HF with H₃O⁺", "F⁻ with NH₄⁺", "HF₂⁻ with NH₄⁺", "HF with HCl", "HF with acetic acid", "HF with H₃PO₄", "H₃PO₄ with H₃O⁺", "H₂SO₄", "water, helped by H₂SO₄", "HCl", "OH⁻ with N(CH₃)₄⁺"], "about": "The etchant's parts start together, and the cost of bringing them together from a dilute bath is left out."}], "members": [{"member": "water", "ωB97M-V": 113.4, "PBE0-D3(BJ)": 110.1, "r²SCAN-D4": 98.5, "LC-ωPBE-D3(BJ)": 112.1, "CCSD(T)": 128.6, "ωB97M-V in C-PCM": 123.5}, {"member": "OH⁻", "ωB97M-V": 55.7, "PBE0-D3(BJ)": 65.1, "r²SCAN-D4": 55.1, "LC-ωPBE-D3(BJ)": 65.9, "CCSD(T)": 64.3, "ωB97M-V in C-PCM": 54.4}, {"member": "H₃O⁺ (hydrolysis)", "PBE0-D3(BJ)": 96.9, "r²SCAN-D4": 95.1, "LC-ωPBE-D3(BJ)": 94.9, "CCSD(T)": 105.0, "ωB97M-V in C-PCM": 99.9}, {"member": "HF", "ωB97M-V": 71.4, "PBE0-D3(BJ)": 74.7, "r²SCAN-D4": 64.0, "LC-ωPBE-D3(BJ)": 73.7, "CCSD(T)": 87.1, "ωB97M-V in C-PCM": 84.5}, {"member": "F⁻", "ωB97M-V": 79.4, "PBE0-D3(BJ)": 86.2, "r²SCAN-D4": 74.7, "LC-ωPBE-D3(BJ)": 90.9, "CCSD(T)": 87.4, "ωB97M-V in C-PCM": 79.6}, {"member": "HF₂⁻", "ωB97M-V": 71.3, "PBE0-D3(BJ)": 78.6, "r²SCAN-D4": 67.7, "LC-ωPBE-D3(BJ)": 81.6, "CCSD(T)": 83.3, "ωB97M-V in C-PCM": 70.1}, {"member": "two HF", "ωB97M-V": 75.3, "PBE0-D3(BJ)": 79.5, "r²SCAN-D4": 65.4, "LC-ωPBE-D3(BJ)": 77.8, "ωB97M-V in C-PCM": 89.7}, {"member": "H₂F₃⁻", "ωB97M-V": 65.4, "PBE0-D3(BJ)": 76.1, "r²SCAN-D4": 59.1, "LC-ωPBE-D3(BJ)": 78.1, "ωB97M-V in C-PCM": 74.9}, {"member": "HF with H₃O⁺", "ωB97M-V": 85.3, "PBE0-D3(BJ)": 90.3, "r²SCAN-D4": 83.5, "LC-ωPBE-D3(BJ)": 89.2, "CCSD(T)": 95.8, "ωB97M-V in C-PCM": 100.0}, {"member": "F⁻ with NH₄⁺", "ωB97M-V": 87.9, "PBE0-D3(BJ)": 89.3, "r²SCAN-D4": 83.3, "LC-ωPBE-D3(BJ)": 95.0, "ωB97M-V in C-PCM": 87.2}, {"member": "HF₂⁻ with NH₄⁺", "ωB97M-V": 62.9, "PBE0-D3(BJ)": 71.5, "r²SCAN-D4": 63.9, "LC-ωPBE-D3(BJ)": 68.3, "ωB97M-V in C-PCM": 66.8}, {"member": "HF with HCl", "ωB97M-V": 75.4, "PBE0-D3(BJ)": 85.5, "r²SCAN-D4": 76.2, "LC-ωPBE-D3(BJ)": 81.5, "ωB97M-V in C-PCM": 84.2}, {"member": "HF with acetic acid", "ωB97M-V": 71.5, "PBE0-D3(BJ)": 76.7, "r²SCAN-D4": 66.4, "LC-ωPBE-D3(BJ)": 73.9, "ωB97M-V in C-PCM": 82.1}, {"member": "HF with H₃PO₄", "ωB97M-V": 74.4, "PBE0-D3(BJ)": 81.2, "r²SCAN-D4": 73.3, "LC-ωPBE-D3(BJ)": 75.8, "ωB97M-V in C-PCM": 83.4}, {"member": "water, helped by HF", "ωB97M-V": 105.0, "PBE0-D3(BJ)": 103.3, "r²SCAN-D4": 93.8, "LC-ωPBE-D3(BJ)": 100.6, "ωB97M-V in C-PCM": 114.5}, {"member": "water, helped by F⁻", "ωB97M-V": 110.7, "PBE0-D3(BJ)": 106.2, "r²SCAN-D4": 96.0, "LC-ωPBE-D3(BJ)": 112.6, "ωB97M-V in C-PCM": 101.8}, {"member": "H₃PO₄", "ωB97M-V": 88.0, "PBE0-D3(BJ)": 87.5, "r²SCAN-D4": 83.4, "LC-ωPBE-D3(BJ)": 83.6, "ωB97M-V in C-PCM": 93.5}, {"member": "H₂PO₄⁻", "ωB97M-V": 76.2, "PBE0-D3(BJ)": 74.7, "r²SCAN-D4": 69.0, "LC-ωPBE-D3(BJ)": 74.3, "ωB97M-V in C-PCM": 66.9}, {"member": "H₃PO₄ with H₃O⁺", "ωB97M-V": 84.7, "PBE0-D3(BJ)": 83.9, "r²SCAN-D4": 84.7, "LC-ωPBE-D3(BJ)": 81.8, "ωB97M-V in C-PCM": 100.8}, {"member": "water, helped by H₃PO₄", "ωB97M-V": 105.6, "PBE0-D3(BJ)": 106.6, "r²SCAN-D4": 104.0, "LC-ωPBE-D3(BJ)": 101.6, "ωB97M-V in C-PCM": 117.5}, {"member": "water, helped by H₂PO₄⁻", "ωB97M-V": 84.6, "PBE0-D3(BJ)": 84.5, "r²SCAN-D4": 84.1, "LC-ωPBE-D3(BJ)": 81.1, "ωB97M-V in C-PCM": 82.0}, {"member": "H₂SO₄", "ωB97M-V": 82.3, "PBE0-D3(BJ)": 88.4, "r²SCAN-D4": 87.8, "LC-ωPBE-D3(BJ)": 82.5, "ωB97M-V in C-PCM": 80.1}, {"member": "water, helped by H₂SO₄", "ωB97M-V": 83.4, "PBE0-D3(BJ)": 90.8, "r²SCAN-D4": 88.8, "LC-ωPBE-D3(BJ)": 82.8, "ωB97M-V in C-PCM": 83.4}, {"member": "HCl", "ωB97M-V": 88.5, "PBE0-D3(BJ)": 98.3, "r²SCAN-D4": 101.2, "LC-ωPBE-D3(BJ)": 90.2, "ωB97M-V in C-PCM": 89.0}, {"member": "NH₃", "ωB97M-V": 135.2, "PBE0-D3(BJ)": 131.8, "r²SCAN-D4": 129.1, "LC-ωPBE-D3(BJ)": 134.0, "ωB97M-V in C-PCM": 143.1}, {"member": "water, helped by NH₃", "ωB97M-V": 75.0, "PBE0-D3(BJ)": 75.1, "r²SCAN-D4": 66.9, "LC-ωPBE-D3(BJ)": 76.7, "ωB97M-V in C-PCM": 80.5}, {"member": "water, helped by NH₄⁺", "ωB97M-V": 128.4, "PBE0-D3(BJ)": 118.4, "r²SCAN-D4": 106.7, "LC-ωPBE-D3(BJ)": 125.3, "ωB97M-V in C-PCM": 138.1}, {"member": "water, helped by ethylenediamine", "ωB97M-V": 62.8, "PBE0-D3(BJ)": 63.1, "r²SCAN-D4": 55.1, "LC-ωPBE-D3(BJ)": 62.6, "ωB97M-V in C-PCM": 60.5}, {"member": "OH⁻ with N(CH₃)₄⁺", "ωB97M-V": 53.6, "PBE0-D3(BJ)": 59.9, "r²SCAN-D4": 55.2, "LC-ωPBE-D3(BJ)": 58.6}, {"member": "NH₂O⁻", "ωB97M-V": 50.9, "PBE0-D3(BJ)": 63.6, "r²SCAN-D4": 54.2, "LC-ωPBE-D3(BJ)": 60.1, "ωB97M-V in C-PCM": 57.6}, {"member": "NH₂OH, by its O", "ωB97M-V": 97.9, "PBE0-D3(BJ)": 94.0, "r²SCAN-D4": 87.9, "LC-ωPBE-D3(BJ)": 97.5, "ωB97M-V in C-PCM": 101.6}, {"member": "HO₂⁻, keeping its O–O bond", "ωB97M-V": 71.0, "PBE0-D3(BJ)": 73.8, "r²SCAN-D4": 66.1, "LC-ωPBE-D3(BJ)": 78.9, "ωB97M-V in C-PCM": 64.4}, {"member": "H₂O₂, keeping its O–O bond", "ωB97M-V": 110.8, "PBE0-D3(BJ)": 107.7, "r²SCAN-D4": 96.6, "LC-ωPBE-D3(BJ)": 112.7, "ωB97M-V in C-PCM": 116.2}, {"member": "acetic acid", "ωB97M-V": 95.0, "PBE0-D3(BJ)": 94.6, "r²SCAN-D4": 85.8, "LC-ωPBE-D3(BJ)": 93.8, "ωB97M-V in C-PCM": 107.6}, {"member": "water, helped by acetic acid", "ωB97M-V": 103.3, "r²SCAN-D4": 88.5, "LC-ωPBE-D3(BJ)": 99.5, "ωB97M-V in C-PCM": 100.0}]}, {"quantity": "the free energy of the whole reaction with the neutral reagent, between separate molecules with no explicit water at 25 °C, in kJ/mol", "methods_and_checks": ["Each cluster is a free molecule, whose name gives the bond that breaks after a dash, or as atoms 1 and 2 of its SMILES, and one step's rate isn't a film's etch rate. The functionals' values are def2-TZVPD single points by PySCF 2.15.1, in SMD water unless another continuum is named, on B3LYP-D4's structures, which a learned potential proposed, and with B3LYP-D4's vibrations. Any CCSD(T) is Psi4 1.11's DLPNO, with MP2's correction to the basis limit and ωB97M-V's solvation. The separate reactants are the cluster alone, and the etchant with its waters, each at 1 mol/L but for water, which is pure.", "Against eight measured equilibria, ωB97M-V's net reactions are 28 kJ/mol (109%) too favourable for the four in which HF replaces a borate's OH, and 6 (47%) off on average for the rest.", {"for": ["HF"], "about": "Against the NBS tables (Wagman et al., J. Phys. Chem. Ref. Data 11, Suppl. 2, 1982), ωB97M-V in SMD hydrates a lone HF 14 kJ/mol (43%) too weakly, and a water 4 kJ/mol (16%) too strongly, which by itself makes the side with HF too high."}], "members": [{"member": "water", "ωB97M-V": 5.2, "PBE0-D3(BJ)": 6.6, "r²SCAN-D4": 4.5, "LC-ωPBE-D3(BJ)": 8.6, "CCSD(T)": 7.1, "ωB97M-V in C-PCM": 5.9}, {"member": "HF", "ωB97M-V": -31.0, "PBE0-D3(BJ)": -27.9, "r²SCAN-D4": -33.5, "LC-ωPBE-D3(BJ)": -26.1, "CCSD(T)": -29.7, "ωB97M-V in C-PCM": -27.6}, {"member": "H₃PO₄", "ωB97M-V": 7.2, "PBE0-D3(BJ)": 9.1, "r²SCAN-D4": 9.4, "LC-ωPBE-D3(BJ)": 6.7, "CCSD(T)": 9.0, "ωB97M-V in C-PCM": 10.6}, {"member": "H₂SO₄", "ωB97M-V": 14.0, "PBE0-D3(BJ)": 16.8, "r²SCAN-D4": 17.3, "LC-ωPBE-D3(BJ)": 14.2, "CCSD(T)": 15.5, "ωB97M-V in C-PCM": 15.3}, {"member": "HCl", "ωB97M-V": 8.7, "PBE0-D3(BJ)": 4.9, "r²SCAN-D4": 8.6, "LC-ωPBE-D3(BJ)": 10.3, "CCSD(T)": 9.9, "ωB97M-V in C-PCM": 15.1}, {"member": "NH₃", "ωB97M-V": 54.8, "PBE0-D3(BJ)": 53.8, "r²SCAN-D4": 56.4, "LC-ωPBE-D3(BJ)": 55.3, "CCSD(T)": 56.8, "ωB97M-V in C-PCM": 60.9}, {"member": "NH₂OH, by its O", "ωB97M-V": 15.4, "PBE0-D3(BJ)": 19.7, "r²SCAN-D4": 15.5, "LC-ωPBE-D3(BJ)": 20.9, "CCSD(T)": 16.9, "ωB97M-V in C-PCM": 20.2}, {"member": "H₂O₂, keeping its O–O bond", "ωB97M-V": 27.1, "PBE0-D3(BJ)": 31.3, "r²SCAN-D4": 25.3, "LC-ωPBE-D3(BJ)": 33.8, "CCSD(T)": 28.0, "ωB97M-V in C-PCM": 27.6}, {"member": "acetic acid", "ωB97M-V": 23.1, "PBE0-D3(BJ)": 27.9, "r²SCAN-D4": 25.2, "LC-ωPBE-D3(BJ)": 27.4, "CCSD(T)": 24.8, "ωB97M-V in C-PCM": 25.1}], "agreement": {"margin": 4.0, "all methods": {"on_each_member's_sign": {"agree": 9, "disagree": 0}, "on_each_pair's_order": {"agree": 30, "disagree": 1, "too_close_to_tell": 5}}, "PBE0-D3(BJ) against ωB97M-V": {"on_each_member's_sign": {"agree": 9, "disagree": 0}, "on_each_pair's_order": {"agree": 31, "disagree": 0, "too_close_to_tell": 5}, "mean_difference": 1.97, "mean_absolute_difference_as_percent_of_the_mean_size": 14.6, "mean_absolute_difference_in_changes_between_members_as_percent_of_their_mean_size": 12.8}, "r²SCAN-D4 against ωB97M-V": {"on_each_member's_sign": {"agree": 9, "disagree": 0}, "on_each_pair's_order": {"agree": 31, "disagree": 0, "too_close_to_tell": 5}, "mean_difference": 0.467, "mean_absolute_difference_as_percent_of_the_mean_size": 7.7, "mean_absolute_difference_in_changes_between_members_as_percent_of_their_mean_size": 9.5}, "LC-ωPBE-D3(BJ) against ωB97M-V": {"on_each_member's_sign": {"agree": 9, "disagree": 0}, "on_each_pair's_order": {"agree": 30, "disagree": 0, "too_close_to_tell": 6}, "mean_difference": 2.96, "mean_absolute_difference_as_percent_of_the_mean_size": 14.8, "mean_absolute_difference_in_changes_between_members_as_percent_of_their_mean_size": 12.6}, "CCSD(T) against ωB97M-V": {"on_each_member's_sign": {"agree": 9, "disagree": 0}, "on_each_pair's_order": {"agree": 31, "disagree": 0, "too_close_to_tell": 5}, "mean_difference": 1.53, "mean_absolute_difference_as_percent_of_the_mean_size": 7.4, "mean_absolute_difference_in_changes_between_members_as_percent_of_their_mean_size": 1.7}, "ωB97M-V in C-PCM against ωB97M-V": {"on_each_member's_sign": {"agree": 9, "disagree": 0}, "on_each_pair's_order": {"agree": 30, "disagree": 0, "too_close_to_tell": 6}, "mean_difference": 3.18, "mean_absolute_difference_as_percent_of_the_mean_size": 15.3, "mean_absolute_difference_in_changes_between_members_as_percent_of_their_mean_size": 10.8}}}]}